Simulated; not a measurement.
{"material": "amorphous SiO₂/largely crystalline HfO₂ with an oxide layer of 75% Sn and 25% Ti", "family": "dipole layers between amorphous silica and largely crystalline hafnia", "design": {"dopant": "Ti", "codopant": "Sn", "share": 75}, "added_cations_1e14_per_cm2": {"Sn": 5.44, "Ti": 1.81}, "method": "Learned potentials made this structure. NEP89 quenched the two films, and PET-MAD relaxed them, and then, with every mass set to 25 u, melted the middle of the stack at 5000 K, held it at 3200 K for 4.5 ps, cooled it to 1400 K in 9 ps and then to 100 K, and relaxed it. r²SCAN at 500 eV (PAW, Γ point, dipole correction) then relaxed it for up to 12 steps, towards 0.12 eV/Å. Atoms tagged 0 stayed where the potentials put them, and those tagged 2 moved as one body. The undoped stacks' and crystalline oxides' values were calculated beforehand in the DFT code, with the same PAW files. A threshold shift is the vacuum step of a blank, which is the same stack with a layer of HfO₂, less this stack's.", "check_against_measurements": "This method missed its check: for six elements, differences between mean shifts were 0.32 V off, where 0.25 was allowed and predicting no change gives 0.44. That supports a large change's direction, and not its size. The other quantities are unchecked. No measured shift was compared for Sn. Measured with Ti alone, in other stacks: about +0.25 V for 1 nm of its oxide (Maeng et al., Applied Physics Letters 96, 082905, 2010).", "limits": "There is no silicon channel, gate metal or fixed charge, and the layer was put at the interface by hand. The potentials have no explicit long-range electrostatics. PET-MAD's energies favour large dipoles more than r²SCAN's do, so it probably exaggerates differences between layers. The slab's free faces can set its gap. The melt's height is fixed by an assumed volume for each oxide, which the added thickness mostly repeats.", "note": "This is one small glass. Its step scatters from glass to glass by 0.6 to 1.2 V, depending on the layer, so only the mean of many is a prediction. A state's shares are as the DFT code divides it among the atoms, and another division would give other shares.", "zero_of_the_shifts": "The blank only adds HfO₂ to HfO₂, which should shift nothing, yet its vacuum step lies 0.26 ± 0.05 V from that of the stack with no layer, for an unknown cause. So the zero of these shifts is unsure by about that much, and those from the blank were mostly more negative than the measured ones. This layer's mean shift is negative from the blank and positive from the stack with no layer, so the calculation doesn't show which way it moves a threshold.", "threshold_shift_of_all_cells_V": {"mean": -0.177, "standard_error": 0.064, "cells": 120, "mean_from_the_stack_with_no_layer": 0.059}, "r2SCAN": {"vacuum_step_hafnia_less_silica_eV": -1.884, "slab_gap_eV": 2.738, "highest_filled_state_shares": {"O": 0.96, "Si": 0.04, "Hf": 0.0, "Ti": 0.0, "Sn": 0.0}, "lowest_empty_state_shares": {"O": 0.57, "Si": 0.02, "Hf": 0.04, "Ti": 0.01, "Sn": 0.36}, "threshold_shift_V": 0.514, "largest_force_left_eV_per_angstrom": 0.094, "dopants": {"Sn": {"effective_coordination_number": 4.76, "oxygen_bond_angstrom": 2.009, "share_of_its_oxygens_on_Si": 0.42, "share_of_its_oxygens_on_Hf": 0.42}, "Ti": {"effective_coordination_number": 3.94, "oxygen_bond_angstrom": 1.814, "share_of_its_oxygens_on_Si": 0.5, "share_of_its_oxygens_on_Hf": 0.25}}, "Si_O_Si_bridges": 40, "oxygens_on_one_Si": 16, "O_O_bonds": 0}, "structure_from_the_learned_potentials": {"cell_angstrom": [10.5, 10.5, 29.0], "elements": "O O Si O O O O Si Si O O Si O O O Si O O Si Si Si O O Si O O O Si O O Si Si O O O O O Si Si O O O Si Si O O Si O O Si O O O O O O O O O Si O Si Si O O O O Si Si O O Si Hf O O O Hf Hf O O O Hf O Hf O Hf Hf O O Hf Hf O O O O Hf O O O O Hf Hf O Hf Hf O O O O O O O O O Hf Hf Hf Hf O O O O O Hf O O Hf O O O O Hf O O O Hf Hf O O O Hf O O O Ti Ti Sn O Sn O Sn O O O O O O Sn Sn O O O O O Sn O O O", "tags": "100010111010110001101101111100110011101101010001000101011110010100001000112212121111212222222122211212122112112211121222122111111112122211221221111111111111111111111111", "positions_angstrom": [[0.632, 4.811, 11.401], [0.514, 7.755, 7.891], [7.578, 5.099, 5.929], [5.448, 2.96, 7.283], [9.786, 1.083, 11.276], [6.96, 9.418, 5.712], [5.202, 7.81, 11.859], [9.764, 4.632, 10.525], [2.642, 0.537, 9.35], [1.35, 4.02, 5.345], [2.457, 9.008, 13.163], [0.034, 3.964, 6.329], [1.269, 1.388, 9.537], [5.925, 4.949, 11.879], [3.249, 5.728, 5.575], [6.077, 6.374, 8.183], [7.47, 6.648, 5.355], [9.785, 5.947, 9.547], [10.18, 1.605, 9.784], [3.808, 7.034, 6.339], [7.334, 4.877, 12.582], [8.497, 4.655, 11.492], [5.039, 7.69, 5.51], [0.142, 1.337, 15.458], [10.354, 9.455, 12.664], [9.811, 3.195, 9.741], [4.98, 9.078, 9.436], [5.87, 8.069, 10.431], [6.71, 7.757, 7.616], [0.316, 5.029, 7.521], [6.178, 10.23, 9.49], [4.498, 0.856, 11.64], [4.504, 6.445, 7.713], [2.979, 3.756, 7.416], [7.284, 3.63, 13.609], [3.202, 0.232, 10.846], [0.564, 7.22, 13.848], [4.164, 3.02, 8.24], [1.042, 8.348, 12.75], [9.74, 0.05, 15.919], [4.05, 3.232, 5.092], [1.907, 6.031, 9.41], [5.555, 2.891, 5.677], [9.817, 0.486, 12.783], [9.461, 0.794, 8.523], [3.743, 1.508, 8.649], [9.966, 0.881, 6.994], [7.15, 9.149, 10.321], [0.534, 10.145, 6.681], [2.902, 4.169, 5.825], [2.411, 9.718, 8.42], [6.152, 6.592, 9.78], [6.595, 4.036, 5.165], [3.853, 7.954, 17.939], [0.008, 2.388, 6.717], [8.323, 0.717, 13.462], [3.068, 5.577, 11.802], [1.216, 7.484, 11.394], [5.737, 0.905, 10.546], [0.559, 6.25, 8.532], [9.084, 4.483, 5.763], [9.68, 9.0, 16.431], [1.488, 8.949, 7.335], [4.507, 3.92, 9.512], [8.576, 0.774, 6.183], [6.12, 1.372, 5.502], [6.996, 5.216, 7.464], [7.029, 0.372, 6.438], [1.714, 5.979, 11.035], [2.605, 8.134, 6.449], [6.599, 0.377, 8.062], [6.583, 7.89, 5.992], [7.09, 1.999, 18.584], [3.13, 8.951, 20.232], [6.607, 5.5, 23.9], [1.688, 0.252, 22.094], [4.497, 3.775, 19.805], [2.799, 8.998, 22.376], [5.652, 5.515, 19.984], [9.465, 3.75, 21.895], [4.485, 4.923, 15.076], [1.974, 5.276, 18.452], [5.615, 2.059, 20.024], [9.767, 3.642, 19.857], [4.165, 2.002, 23.864], [1.992, 8.982, 18.544], [0.212, 0.248, 23.481], [4.218, 0.252, 21.9], [9.413, 2.001, 23.855], [2.802, 2.001, 22.384], [8.049, 5.499, 22.372], [9.412, 5.504, 23.851], [6.608, 8.994, 23.9], [1.246, 7.075, 18.488], [1.356, 2.0, 23.908], [5.464, 0.246, 23.485], [4.215, 3.748, 21.9], [0.446, 8.852, 20.027], [3.457, 3.07, 17.944], [6.934, 3.747, 22.093], [4.709, 7.377, 19.756], [5.462, 7.246, 23.478], [9.174, 6.047, 17.933], [5.463, 3.747, 23.486], [8.051, 1.998, 22.378], [8.354, 5.5, 20.235], [3.089, 5.36, 20.153], [1.685, 3.749, 22.094], [3.178, 0.218, 18.273], [4.146, 2.353, 12.168], [9.462, 7.248, 21.889], [6.935, 0.248, 22.09], [8.243, 2.188, 20.275], [6.613, 5.933, 16.44], [4.482, 0.317, 19.789], [0.21, 3.749, 23.483], [7.19, 9.271, 18.685], [2.799, 5.501, 22.378], [1.355, 5.502, 23.902], [9.467, 0.253, 21.893], [8.502, 3.603, 18.121], [4.213, 7.247, 21.894], [6.608, 1.996, 23.904], [1.817, 1.767, 18.37], [5.973, 3.801, 18.202], [0.339, 1.906, 19.915], [9.844, 0.072, 19.785], [3.046, 2.045, 20.213], [8.696, 8.196, 15.423], [5.539, 7.999, 14.921], [0.711, 0.056, 18.26], [0.21, 7.249, 23.475], [8.351, 9.028, 20.281], [1.682, 7.25, 22.083], [4.165, 8.997, 23.85], [8.049, 8.998, 22.37], [7.196, 5.5, 18.523], [3.927, 5.441, 17.629], [6.933, 7.248, 22.083], [1.357, 8.996, 23.9], [9.936, 7.064, 19.671], [9.414, 9.0, 23.846], [4.163, 5.502, 23.856], [9.025, 5.35, 15.214], [1.307, 7.003, 15.442], [7.792, 6.632, 15.087], [4.38, 8.648, 13.424], [3.006, 7.34, 15.181], [4.301, 4.127, 11.415], [5.665, 9.119, 20.127], [9.842, 4.448, 16.731], [4.886, 0.001, 12.958], [8.42, 0.496, 18.381], [0.335, 1.244, 13.838], [9.504, 2.594, 15.661], [0.44, 5.334, 20.04], [6.463, 7.398, 18.488], [4.623, 6.76, 16.242], [4.802, 3.704, 16.522], [5.929, 0.307, 18.251], [0.754, 8.506, 16.403], [1.154, 5.384, 16.349], [9.107, 8.658, 17.916], [6.426, 2.294, 16.166], [7.74, 2.139, 14.688], [1.411, 1.743, 16.31], [0.668, 3.662, 18.15], [7.498, 6.307, 13.346]]}, "structure_after_r2SCAN": {"cell_angstrom": [10.5, 10.5, 29.0], "elements": "O O Si O O O O Si Si O O Si O O O Si O O Si Si Si O O Si O O O Si O O Si Si O O O O O Si Si O O O Si Si O O Si O O Si O O O O O O O O O Si O Si Si O O O O Si Si O O Si Hf O O O Hf Hf O O O Hf O Hf O Hf Hf O O Hf Hf O O O O Hf O O O O Hf Hf O Hf Hf O O O O O O O O O Hf Hf Hf Hf O O O O O Hf O O Hf O O O O Hf O O O Hf Hf O O O Hf O O O Ti Ti Sn O Sn O Sn O O O O O O Sn Sn O O O O O Sn O O O", "tags": "100010111010110001101101111100110011101101010001000101011110010100001000112212121111212222222122211212122112112211121222122111111112122211221221111111111111111111111111", "positions_angstrom": [[0.779, 4.81, 11.355], [0.514, 7.755, 7.891], [7.578, 5.099, 5.929], [5.448, 2.96, 7.283], [9.905, 1.032, 11.231], [6.96, 9.418, 5.712], [5.32, 7.768, 11.893], [9.882, 4.616, 10.532], [2.662, 0.53, 9.345], [1.35, 4.02, 5.345], [2.594, 8.949, 13.255], [0.034, 3.964, 6.329], [1.304, 1.397, 9.478], [6.088, 4.871, 11.898], [3.249, 5.728, 5.575], [6.077, 6.374, 8.183], [7.47, 6.648, 5.355], [9.83, 5.95, 9.584], [10.23, 1.601, 9.747], [3.808, 7.034, 6.339], [7.488, 4.797, 12.614], [8.662, 4.607, 11.545], [5.039, 7.69, 5.51], [0.657, 1.21, 15.286], [10.547, 9.347, 12.554], [9.881, 3.19, 9.738], [4.989, 9.056, 9.475], [5.918, 8.05, 10.438], [6.71, 7.757, 7.616], [0.316, 5.029, 7.521], [6.19, 10.211, 9.487], [4.518, 0.825, 11.641], [4.504, 6.445, 7.713], [2.979, 3.756, 7.416], [7.479, 3.512, 13.599], [3.202, 0.229, 10.851], [0.804, 7.061, 13.695], [4.164, 3.02, 8.24], [1.257, 8.279, 12.668], [10.318, -0.095, 15.787], [4.05, 3.232, 5.092], [1.958, 5.994, 9.32], [5.555, 2.891, 5.677], [10.099, 0.391, 12.698], [9.461, 0.794, 8.523], [3.743, 1.508, 8.649], [9.966, 0.881, 6.994], [7.186, 9.136, 10.291], [0.534, 10.145, 6.681], [2.902, 4.169, 5.825], [2.411, 9.718, 8.42], [6.163, 6.572, 9.78], [6.595, 4.036, 5.165], [4.418, 7.739, 17.809], [0.008, 2.388, 6.717], [8.667, 0.595, 13.487], [3.22, 5.54, 11.729], [1.478, 7.488, 11.285], [5.749, 0.886, 10.541], [0.559, 6.25, 8.532], [9.084, 4.483, 5.763], [10.283, 8.864, 16.301], [1.488, 8.949, 7.335], [4.551, 3.919, 9.502], [8.576, 0.774, 6.183], [6.12, 1.372, 5.502], [6.996, 5.216, 7.464], [7.029, 0.372, 6.438], [1.88, 5.949, 10.946], [2.605, 8.134, 6.449], [6.599, 0.377, 8.062], [6.583, 7.89, 5.992], [7.689, 1.897, 18.435], [3.779, 8.835, 20.084], [7.251, 5.388, 23.741], [2.332, 0.14, 21.935], [5.082, 3.648, 19.638], [3.443, 8.887, 22.216], [6.229, 5.415, 19.825], [10.109, 3.638, 21.736], [5.128, 4.777, 14.896], [2.527, 5.228, 18.294], [6.243, 1.962, 19.881], [10.395, 3.516, 19.702], [4.809, 1.89, 23.705], [2.616, 8.853, 18.427], [0.856, 0.136, 23.322], [4.862, 0.141, 21.741], [10.057, 1.89, 23.696], [3.446, 1.89, 22.225], [8.693, 5.387, 22.213], [10.056, 5.392, 23.692], [7.252, 8.883, 23.741], [1.774, 6.999, 18.296], [2.0, 1.888, 23.749], [6.107, 0.134, 23.326], [4.859, 3.637, 21.741], [1.093, 8.744, 19.917], [4.146, 2.812, 17.758], [7.578, 3.635, 21.934], [5.354, 7.291, 19.626], [6.106, 7.135, 23.319], [9.734, 5.952, 17.725], [6.107, 3.636, 23.326], [8.695, 1.887, 22.218], [8.956, 5.411, 20.072], [3.671, 5.218, 19.972], [2.329, 3.638, 21.935], [3.791, 0.071, 18.114], [4.187, 2.331, 12.173], [10.106, 7.136, 21.73], [7.579, 0.136, 21.931], [8.872, 2.1, 20.118], [7.132, 5.885, 16.33], [5.1, 0.232, 19.626], [0.854, 3.638, 23.324], [7.807, 9.174, 18.54], [3.443, 5.389, 22.219], [1.998, 5.39, 23.743], [10.11, 0.141, 21.734], [9.108, 3.499, 17.971], [4.857, 7.135, 21.735], [7.252, 1.884, 23.745], [2.428, 1.629, 18.149], [6.563, 3.72, 18.062], [0.97, 1.788, 19.709], [10.479, -0.056, 19.618], [3.672, 1.927, 20.048], [9.218, 8.063, 15.38], [5.827, 8.164, 14.956], [1.336, -0.091, 18.085], [0.854, 7.137, 23.316], [8.992, 8.896, 20.124], [2.326, 7.138, 21.924], [4.809, 8.886, 23.691], [8.693, 8.886, 22.211], [7.781, 5.393, 18.389], [4.407, 5.249, 17.371], [7.577, 7.137, 21.924], [2.001, 8.884, 23.741], [10.504, 6.993, 19.5], [10.058, 8.888, 23.686], [4.807, 5.39, 23.696], [9.497, 5.079, 15.038], [1.797, 6.861, 15.16], [8.37, 6.462, 15.036], [4.551, 8.609, 13.474], [3.532, 7.037, 14.808], [4.451, 4.081, 11.409], [6.305, 9.046, 19.978], [10.422, 4.326, 16.585], [4.93, -0.025, 12.95], [9.027, 0.393, 18.25], [0.722, 1.136, 13.655], [10.031, 2.465, 15.546], [1.012, 5.245, 19.854], [7.107, 7.303, 18.385], [5.131, 6.62, 16.03], [5.388, 3.573, 16.368], [6.537, 0.205, 18.1], [1.341, 8.347, 16.174], [1.659, 5.31, 16.153], [9.79, 8.564, 17.827], [6.978, 2.163, 16.129], [8.23, 2.103, 14.62], [1.948, 1.621, 16.111], [1.303, 3.564, 17.968], [7.697, 6.21, 13.405]]}, "run_times": ["melt and quench of 2 cells with the learned potential PET-MAD, 64 runs (168 atoms): 2,033 to 5,583 s each on 4 vCPUs (AMD EPYC, Intel Xeon).", "r²SCAN relaxation, 127 runs (168 atoms): 109 to 1,089 s each on 16 vCPUs (AMD EPYC, Intel Xeon).", "HSE06 single point, 3 runs (168 atoms): 490 to 1,494 s each on 16 vCPUs (AMD EPYC, Intel Xeon)."]}